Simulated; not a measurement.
{"formula": "VIr", "space_group": "Cmmm", "property": "Mössbauer parameters", "of": {"nucleus": "193Ir"}, "method": {"name": "r²SCAN", "program": "dft", "known_error": "These runs use the DFT code's usual PAW data, as the ground state did."}, "notes": ["The hyperfine field rests on the calculated magnetic order, leaves out its orbital and dipolar parts, which can be as large, and isn't given as a value. It has hardly been tested at this nucleus, and may be several times off.", "Spin–orbit coupling is left out, which can move the gradients at and beside Ir. In our tests it moved some heavy elements' by next to nothing, and Bi's in Bi₂Se₃ by over half.", "The gradients are those of the magnetic state, whose order, uneven filling of the orbitals or slight distortion can give a site a gradient or an asymmetry that the structure's symmetry forbids.", "The remaining notes are on the crystal's structure and ground state.", "A crystal with this formula and space group has been made, but this one began from another, predicted structure, and needn't have the same arrangement of atoms."], "caution": "The crystal's structure or ground state is in some doubt; see the notes after the results.", "structure": {"cell": {"a": 7.141, "b": 7.741, "c": 3.966}, "sites": [["V", "2a", 0, 0, 0], ["V", "2b", 0.5, 0, 0], ["V", "4j", 0, 0.2148, 0.5], ["Ir", "4e", 0.25, 0.25, 0], ["Ir", "4h", 0.2779, 0, 0.5]], "relaxed_in": "r²SCAN", "starting_structure": "a calculated one from the Alexandria database"}, "values": {"sites": {"Ir1": {"isomer_shift_mm_per_s": 1.3, "quadrupole_splitting_mm_per_s": 1.11, "Vzz_1e21_V_per_m2": 7.13, "asymmetry": 0.26, "Vzz_axis": "at 33° to its shortest bond (to V)", "contact_hyperfine_field_T": null}, "Ir2": {"isomer_shift_mm_per_s": 1.29, "quadrupole_splitting_mm_per_s": 1.56, "Vzz_1e21_V_per_m2": 10.1, "asymmetry": 0.17, "Vzz_axis": "along a", "contact_hyperfine_field_T": null}}, "mean_isomer_shift_mm_per_s": 1.29}, "ground_state": {"method": "r²SCAN", "program": "dft", "energy_above_hull_meV_per_atom": 27, "magnetic_order": "antiferromagnetic"}, "notes_on_the_results": {"notes": ["The parameters are for atoms at rest. Velocities are for the γ ray of 73 keV. The splitting has the sign of eQVzz, for the ground level's tabulated quadrupole moment Q of +751 mb (Stone, IAEA, INDC(NDS)-0833, 2021). A site's number counts its element's sites in the structure's order.", "At Ir1 the calculation gives a contact hyperfine field of zero.", "At Ir2 the calculation gives a contact hyperfine field of zero.", "By Löwdin's projections in the DFT code, Ir1's d orbitals hold 7.95 electrons, and dxy + dx²−y² − (dxz + dyz)/2 − dz² is −0.05, with z along the axis of Vzz; Ir2's d orbitals hold 7.93 electrons, and dxy + dx²−y² − (dxz + dyz)/2 − dz² is +0.02, with z along the axis of Vzz. These counts move charge from anions to cations, so they compare only between sites with like neighbours, and to about 0.03 electron. A positive imbalance makes Vzz more positive, but uneven p orbitals, which aren't counted, often outweigh it.", "The isomer shift is against Ir metal, from the density at the nucleus by a straight line that is fitted to the measured shifts of 7 sites. So few sites make the known error itself unsure, and five of them are complex ions, which we calculated in salts of our own choice.", "The remaining notes are on the crystal's structure and ground state.", "The crystal lies 27 meV per atom above another structure of this formula, a measured one (COD 2310206) in space group Cmmm too but with its atoms arranged differently.", "DFT often gives a metal weak moments that the real one lacks, so this one's may not be real."]}, "run_times": {"this_property": ["r²SCAN single point with electric field gradients (8 atoms, 3,840 k-points, spin-polarised): 3.2 min on 16 vCPUs (Intel Xeon).", "r²SCAN single point with electric field gradients on a coarser k-mesh as a check (8 atoms, 1,728 k-points, spin-polarised): 2.9 min on 16 vCPUs (Intel Xeon).", "r²SCAN single point (8 atoms, 784 k-points, spin-polarised): 75 s on 16 vCPUs (Intel Xeon).", "Together these used 2.0 vCPU-hours."]}}